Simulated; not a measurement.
{"material": "amorphous As₂₈Ge₂₈Te₂₃Se₂₁", "nominal_atomic_percent": {"As": 28.0, "Ge": 28.0, "Se": 21.0, "Te": 23.0}, "how_its_cells_were_made": "A learned potential (a NEP) cooled 6 melts of about 100 atoms (starting temperature 1200 K) at 0.7 K/ps, under 0.3 GPa, and another, PET-MAD, annealed them. VASP, in r²SCAN+rVV10 without spin, then relaxed each glass's atoms and volume at 0 K. The melts were cooled under a load, which was chosen to bring six trial glasses near their measured densities. So fast a quench leaves more disorder than a real glass has, and the composition may really crystallise or unmix.", "cell": "Number 6 of 6. One cell's values scatter about the glass's.", "atoms_in_the_cell": {"As": 28, "Ge": 28, "Se": 21, "Te": 23}, "structure": {"method": "A learned potential's quench, last relaxed in r²SCAN+rVV10 by our DFT code.", "cubic_cell_side_angstrom": 14.181, "positions_angstrom": {"As": [[4.67, 3.62, 3.76], [12.46, 12.79, 1.01], [12.26, 8.56, 13.55], [3.56, 6.07, 8.33], [5.98, 7.35, 13.02], [11.73, 3.44, 7.73], [7.01, 13.39, 11.12], [11.75, 1.0, 7.64], [12.2, 1.84, 1.87], [7.41, 10.63, 1.04], [5.18, 2.69, 6.0], [5.63, 5.55, 11.35], [9.43, 13.11, 10.75], [4.68, 6.47, 6.11], [9.53, 11.53, 0.16], [2.99, 5.1, 4.92], [10.82, 4.9, 3.55], [12.65, 10.97, 2.59], [0.25, 8.26, 0.5], [10.11, 13.47, 1.61], [3.01, 3.51, 6.81], [12.03, 5.41, 1.4], [3.21, 2.59, 9.77], [13.87, 0.14, 2.37], [13.71, 3.6, 1.12], [11.58, 4.78, 12.02], [11.01, 0.89, 5.24], [6.52, 8.36, 9.11]], "Ge": [[0.82, 10.41, 1.7], [12.09, 2.84, 4.12], [6.49, 12.92, 0.63], [6.84, 9.1, 11.43], [9.69, 6.13, 6.86], [4.11, 14.14, 2.9], [5.95, 0.32, 9.1], [12.65, 8.36, 5.14], [3.83, 10.3, 3.67], [10.65, 3.87, 9.9], [7.42, 0.45, 13.28], [1.03, 1.93, 6.38], [1.66, 8.95, 6.57], [4.04, 8.35, 9.24], [9.6, 0.49, 8.81], [2.65, 12.61, 10.11], [12.96, 11.51, 9.45], [11.37, 7.77, 9.52], [1.65, 6.83, 12.81], [11.1, 9.83, 1.15], [6.76, 4.93, 1.64], [7.48, 4.06, 12.31], [13.99, 0.87, 10.33], [9.26, 11.04, 9.53], [4.79, 7.62, 1.27], [13.43, 10.42, 12.41], [10.19, 9.04, 4.63], [7.44, 11.31, 3.43]], "Se": [[9.47, 11.39, 4.62], [12.26, 12.36, 11.58], [6.33, 7.1, 2.91], [2.92, 2.0, 3.23], [13.86, 10.21, 6.38], [9.79, 8.24, 2.38], [11.99, 6.74, 7.0], [14.09, 9.57, 10.23], [1.02, 11.42, 13.61], [2.48, 8.47, 4.34], [6.34, 4.76, 6.5], [5.89, 10.22, 4.87], [3.94, 13.68, 8.23], [8.42, 7.76, 5.75], [5.69, 2.56, 9.75], [11.1, 11.04, 8.0], [12.92, 6.32, 10.79], [4.03, 9.88, 1.29], [8.98, 2.23, 10.34], [3.29, 10.16, 7.83], [14.17, 3.67, 4.9]], "Te": [[5.95, 2.47, 13.89], [0.53, 13.13, 8.36], [13.15, 13.58, 4.77], [8.91, 3.51, 2.44], [5.35, 11.3, 11.81], [0.27, 3.1, 8.86], [1.14, 6.64, 7.63], [3.27, 4.39, 11.8], [7.06, 10.75, 8.18], [13.9, 6.78, 2.55], [2.29, 0.79, 11.61], [3.29, 8.89, 11.77], [6.88, 13.98, 3.11], [13.64, 3.27, 12.65], [8.26, 6.24, 13.85], [9.47, 9.32, 11.53], [2.64, 12.54, 4.32], [3.92, 13.3, 0.44], [9.34, 3.63, 6.36], [9.15, 6.05, 9.49], [3.11, 5.77, 0.73], [7.65, 0.01, 7.15], [9.94, 0.93, 13.72]]}}, "density": {"method": "The volume that VASP's r²SCAN+rVV10 gave after the learned potential's quench.", "known_error": "It was about 4% under the measured density in 32 chalcogenide glasses and films.", "g_per_cm3": 5.08}, "thermal_conductivity": {"method": "Calculated by the harmonic theory of Allen and Feldman, in r²SCAN+rVV10 without spin, by our plane-wave PAW DFT code. That relaxed the cell's atoms again at its volume, to 0.003 eV/Å, and found its force constants by perturbation theory, at 300 eV and Γ. They were interpolated to 4×4×4 wavevectors. The long-ranged forces of the Born charges are left out in this cell, where the filled and empty levels at that k-point, which may be a defect's, lie within 0.5 eV, and the levels there are smeared by 0.05 eV. A mode's diffusivity sums its couplings to the others by the heat flux, and we gave that sum's delta function a Gaussian's standard deviation of 0.39 meV, which is four spacings of the lower half of the modes. The modes have Bose–Einstein statistics, and the structure is frozen at every temperature. Anharmonicity, the long free paths of sound waves, any electrons' heat and a film's interfaces are left out.", "known_error": "It usually reads low, and it failed its check on changes. For about 35 chalcogenide glasses and films at room temperature, it gave a median of about 0.75 of the measured value, and 0.6 to 1.15 for eight in ten. Most bulk selenides read about 0.7, as did Ge₂Sb₂Te₅, the best-measured film, while one laboratory's films and two Te-rich glasses mostly read high. It followed the changes among bulk Ge–Ga–Se glasses, but among like tellurides it did worse than assuming none. Other temperatures are unchecked, and many such glasses soften or crystallise below 600 K.", "at_300_k_w_per_m_k": 0.153, "along_x_y_and_z_at_300_k_w_per_m_k": [0.154, 0.169, 0.136], "by_temperature_w_per_m_k": {"100 K": 0.14, "150 K": 0.148, "200 K": 0.151, "250 K": 0.152, "300 K": 0.153, "400 K": 0.154, "500 K": 0.154, "600 K": 0.155}}, "run_times": ["r²SCAN+rVV10 relaxation, perturbation theory and Allen–Feldman sums in our DFT code (100 atoms): 855 s on 16 vCPUs (AMD EPYC)."]}